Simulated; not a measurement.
{"formula": "Yb2Ti(BO3)2", "space_group": "C2/m", "property": "effective masses", "method": {"name": "r²SCAN+U without spin–orbit coupling or phonons, as the bare bands' conductivity masses, averaged over each edge's carriers at 300 K", "program": "The DFT code and BoltzTraP2 26.3.1"}, "notes": ["A carrier's mass is the harmonic mean over directions.", "The distance to the next band is the least at one k-point, among the states within 0.1 eV of the edge.", "The masses are averaged over magnetic domains.", "The moments are held in their order, which a real crystal may have lost at 300 K. Another order, even of nearly the same energy, can halve or double a heavy mass.", "Values are capped at 50 mₑ. A heavier mass is only rough, and the interpolation's noise can make it far too light.", "These masses can depend strongly on the U, and with the same U two codes differed by a quarter in one of our tests. Real carriers in such a crystal may hop as small polarons, which are left out.", "The remaining notes are on the crystal's structure and ground state.", "r²SCAN binds trivalent Yb too weakly, by about 0.6 eV for each Yb atom beyond its usual error, and divalent YbCl₂ by 0.4, in our tests against measurement.", "r²SCAN puts ytterbium's filled 4f states too high, so the real gap may be much wider than r²SCAN's.", "With spin–orbit coupling a gap in r²SCAN+U is usually too narrow, so it needn't be nearer the real one than the gap without.", "r²SCAN+U can choose the wrong magnetic order, or give one to a crystal that really has none."], "caution": "Some of these results are doubtful; see the notes after them.", "values": {"electron_mass_mₑ": 1.1, "electron_masses_by_direction_mₑ": {"at 22° from the normal to the ab plane": 0.8, "at 2° from [10−1]": 1.1, "along b": 2.2}, "electron_density_of_states_mass_mₑ": 1.2, "effective_density_of_conduction_states_at_300_K_per_cm3": 3.3e+19, "distance_to_the_next_conduction_band_of_its_spin_eV": 0.52, "hole_mass_mₑ": "over 50", "hole_masses_by_direction_mₑ": {"along a": 32, "along b": "over 50", "normal to the ab plane": "over 50"}, "hole_density_of_states_mass_mₑ": 44, "effective_density_of_valence_states_at_300_K_per_cm3": 7.2e+21, "distance_to_the_next_valence_band_of_its_spin_eV": 0.0}, "structure": {"cell": {"a": 8.769, "b": 5.054, "c": 6.178, "beta": 119.15}, "sites": [["Yb", "4i", 0.2059, 0, 0.6861], ["Ti", "2a", 0, 0, 0], ["B", "4i", 0.4523, 0, 0.2476], ["O", "4i", 0.274, 0, 0.1363], ["O", "8j", 0.0462, 0.2653, 0.3083]], "relaxed_in": "r²SCAN+U (U = 1.4 eV on Ti)", "starting_structure": "a calculated one from the Open Quantum Materials Database"}, "ground_state": {"method": "r²SCAN+U", "program": "dft", "energy_above_hull_meV_per_atom": 135, "magnetic_order": "antiferromagnetic"}, "notes_on_the_results": {"notes": ["Spin–orbit coupling, which is left out, takes much of r²SCAN+U's gap, so the real masses may be far from these, and even several times lighter.", "Holes: 32.2 mₑ along a, 77 along b and 1400 normal to the ab plane, with a harmonic mean of 67. Their density-of-states mass, with all bands and valleys, is 43.7 mₑ. Two bands of one spin meet at the edge, to within 5 meV.", "HSE06 puts a band edge in another valley, so the masses may differ from these.", "The gap of these bands, 0.24 eV, is well under HSE06's, 1.85, but HSE06 can overstate the gaps of such compounds, so either may be the nearer.", "The real crystal may be a metal, without these band edges.", "The magnetic cell is twice as large as the crystal's primitive cell. That folds the bands, so the next band can be the same one, brought from another wavevector.", "r²SCAN+U puts ytterbium's filled 4f states too high, so the holes here may be theirs where a real crystal's aren't.", "The remaining notes are on the crystal's structure and ground state.", "The crystal's relaxation began in space group P-1 with 11 atoms in the primitive cell, and ended within 0.03 Å of the higher symmetry of space group C2/m."], "on_the_method": {"known_error": "We have no test on magnets or on bands as narrow as its holes', whose masses depend strongly on the functional and the U, and whose real carriers often hop as small polarons."}}, "run_times": {"this_property": ["r²SCAN+U single point with band energies, 5 runs (22 atoms, 400 k-points, spin-polarised): from 3.1 min (bands at 264 k-points) to 8.3 min (bands at 320 k-points) on 16 vCPUs, summing to 29 min.", "BoltzTraP2, band interpolation and Boltzmann transport (22 atoms, 58 bands, 635 irreducible k-points): 30 s on 4 vCPUs (AMD EPYC).", "Together these used 7.7 vCPU-hours."]}}